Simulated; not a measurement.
{"subject": "Diffusion of one Na adatom on Pt(111)", "series": ["Adatoms on Pt(111), in which the adatom changes", "Na adatoms on metals' close-packed faces, in which the substrate's metal changes"], "substrate": "The cell has Pt₆₄ and one adatom, in 11.10 × 11.10 Å at 60°, and is 22.3 Å high. It was cut from the fcc crystal (a = 3.926 Å in r²SCAN+rVV10), with close-packed rows along x, and its lowest 32 atoms are held. The clean slab was relaxed in each semilocal method, also from one random shake, which found nothing lower by over 0.02 eV. No other reconstruction was tried, whatever the real face does.", "method": {"r²SCAN+rVV10": "Plane-wave PAW in the DFT code, with a cutoff of 570 eV (the middle of a smooth one), 3 × 3 k-points centred on Γ, Gaussian smearing of 0.15 eV extrapolated to zero, and a dipole correction. Sites and saddles were run without spin, unless a test of each found a lower magnetic state. Each site and saddle is converged to 0.03 eV/Å on DFT's own forces, and each saddle's DFT curvature along its path is negative or nearly zero, unless a doubt says otherwise. Forces had an SCF tolerance of 1e-6 eV an atom, which is looser than the default. Each energy had the default, and the program's search for lower electronic states.", "PBEsol": "Converged in the same way at its own lattice constant (-0.2%), with a cutoff of 420 eV. Its points began at r²SCAN+rVV10's, and it had no search of its own for other sites or paths.", "RPBE": "Converged in the same way at its own lattice constant (+1.7%), with a cutoff of 420 eV. Its points began at r²SCAN+rVV10's, and it had no search of its own for other sites or paths.", "search": "The learned potential PET-MAD-S v1.6.0, corrected to this case's 11 r²SCAN+rVV10 points, proposed the structures. From 6 unlike places it found 2 sites and traced 1 path between sites, and 4 exchanges with one surface atom, of which DFT followed the lowest if it came within about 0.6 eV of the hops. Every energy here is DFT's, but which sites a saddle joins, and the stability of each point in other directions, rest on that corrected potential. An exchange that DFT didn't follow can still end far below the adatom's lowest site.", "left_out": "The energies have no zero-point or thermal part, and no spin–orbit coupling. The cell is neutral, and the surface has no defects but those named."}, "known_errors": ["Against 87 measured barriers on flat faces, mostly of metals, r²SCAN+rVV10's median error is 26% (0.08 eV), more often too high than too low, which misses our mark of 20%. Between cases that share an adatom or a substrate and differ by over 0.1 eV, it has the right order in 169 of 186 pairs, with a mean error of 47% of the mean difference. The measurements have errors too, and those of different laboratories sometimes differ severalfold. On the 67 that all three have, the median errors are 25% in r²SCAN+rVV10, 26% in PBEsol and 19% in RPBE.", "Against 26 measured adsorption energies of metal atoms, nearly all on metals, r²SCAN+rVV10's median error is 26% (0.53 eV; always guessing the measured median gives 15%), and it binds too strongly in 21. That misses our mark of 10%.", "A harder search from other starts, begun on another potential, was made for 24 random cases of this sort. It changed none of 31 barriers by over 0.03 eV, and 2 more had a value in only one of the searches. Rearranged structures are only met by chance, and it met one over 0.1 eV below the usual search's lowest in 1 of those cases. In one its lowest site was 1.6 eV (20%) higher.", "In 15 random cases on flat metals, two more layers with a finer k-mesh and more vacuum changed barriers by a mean of 0.01 eV (2% of their mean size) and at most 0.03 eV, and adsorption energies by a mean of 0.04 eV (1% or less of their mean size) and at most 0.14 eV. In 1 case the larger cell gave no barrier. In one more the two cells' lowest sites were unlike structures, 2.8 eV apart.", "In 11 random cases on flat metals, a wider cell changed barriers by a mean of 0.01 eV (3% of their mean size) and at most 0.07 eV, and adsorption energies by a mean of 0.04 eV (1% of their mean size) and at most 0.11 eV. In one more the two cells' lowest sites were unlike structures, 1.1 eV apart."], "meanings": "An adsorption energy is from the clean slab and the free atom, and is negative where the atom binds. A barrier for hopping is the highest saddle on the lowest route that was found from the adatom's lowest site to a copy of it, less that site's energy. A structure counts as rearranged, and not as a site, if an atom of the slab has left its place, or if the adatom lies over 2 Å below where it would touch the slab from above (by covalent radii).", "doubts": ["Some of these results are doubtful; see the notes after them."], "energies_eV": {"barrier for hopping, in the easiest direction": {"r²SCAN+rVV10": 0.027, "PBEsol": 0.026, "RPBE": 0.025}, "adsorption energy": {"r²SCAN+rVV10": -3.181, "PBEsol": -3.023, "RPBE": -2.638}}, "agreement_between_methods": ["The barrier for hopping spans 0.002 eV among these 3 methods, or 8% of their mean size.", "The adsorption energy spans 0.543 eV among these 3 methods, or 18% of their mean size.", "They agree on the sign of each energy that more than one of them gives."], "rates_per_second": {"about": "At 25, 100, 250 and 400 °C, for crossing one copy of that saddle from the site that its barrier counts from, by transition-state theory with no tunnelling or recrossing. Every method takes r²SCAN+rVV10's prefactors, which treat the adatom alone, on a held slab, as a quantum harmonic oscillator. The prefactors haven't been checked against measurements, and an error of 0.1 eV in a barrier changes a rate 49-fold at 25 °C and 5.6-fold at 400 °C.", "hopping, in the easiest direction": {"prefactor": "1.4e12, 1.4e12, 1.4e12, 1.4e12 (from vibrations of 1.8, 1.9 and 5.9 THz at the site, and 2.5 and 6.1 THz across the saddle)", "note": "The barrier is under 3 kT from 25 °C in r²SCAN+rVV10, PBEsol and RPBE. The motion is then no longer by separate hops, and the rate is only a scale.", "r²SCAN+rVV10": "4.7e11, 5.9e11, 7.5e11, 8.5e11", "PBEsol": "4.9e11, 6.0e11, 7.6e11, 8.7e11", "RPBE": "5.1e11, 6.2e11, 7.8e11, 8.8e11", "fastest_over_slowest": "1.1, 1.1, 1, 1"}}, "routes_in_r²SCAN+rVV10": {"barrier for hopping, in the easiest direction": "Routes of this height span the whole plane. On the corrected potential one of them has 2 moves, of 1.5 and 1.6 Å, and advances by (1.4, 2.4) Å."}, "sites_and_saddles_in_r²SCAN+rVV10": {"lowest site": {"place": "an hcp hollow (above an atom of the second layer)", "nearest_neighbours_A": "1 Pt at 2.92, 2 Pt at 2.93", "height_over_the_clean_slab's_outermost_atom_A": 2.44, "most_displaced_atom_of_the_slab": "Pt, by 0.02 Å", "adatom's_Bader_charge_e": 0.88, "adatom's_Hirshfeld_moment_muB": 0.0, "change_in_the_work_function_eV": -1.53, "atoms_around_the_adatom_A": "Na 0.00 0.00 0.00; Pt 1.39 0.80 -2.44; Pt -1.41 0.80 -2.44; Pt -0.01 -1.63 -2.44; Pt -0.01 3.20 -2.43; Pt 2.76 -1.61 -2.43; Pt -2.79 -1.61 -2.43"}, "saddle of the hop": {"energy_over_the_lowest_site_eV": 0.027, "place": "a bridge", "nearest_neighbours_A": "1 Pt at 2.84, 1 Pt at 2.85, 1 Pt at 3.39", "height_over_the_clean_slab's_outermost_atom_A": 2.46, "most_displaced_atom_of_the_slab": "Pt, by 0.03 Å", "adatom's_Bader_charge_e": 0.88, "adatom's_Hirshfeld_moment_muB": 0.0, "change_in_the_work_function_eV": -1.56, "adatom's_rough_share_of_the_motion_along_the_path": 1.0, "atoms_around_the_adatom_A": "Na 0.00 0.00 0.00; Pt -0.73 -1.19 -2.47; Pt 0.67 1.25 -2.47; Pt 2.05 -1.17 -2.43; Pt -2.11 1.23 -2.43; Pt 0.66 -3.58 -2.45; Pt 3.44 1.23 -2.45; Pt -3.50 -1.17 -2.46"}, "other site 1": {"energy_over_the_lowest_site_eV": 0.007, "place": "an fcc hollow (above no atom of the second layer)", "nearest_neighbours_A": "1 Pt at 2.90, 1 Pt at 2.92, 1 Pt at 2.96", "height_over_the_clean_slab's_outermost_atom_A": 2.45, "most_displaced_atom_of_the_slab": "Pt, by 0.01 Å", "adatom's_Bader_charge_e": 0.88, "adatom's_Hirshfeld_moment_muB": 0.0, "change_in_the_work_function_eV": -1.54, "atoms_around_the_adatom_A": "Na 0.00 0.00 0.00; Pt 1.33 -0.82 -2.44; Pt -0.07 1.60 -2.44; Pt -1.46 -0.82 -2.44; Pt 2.71 1.59 -2.44; Pt -0.07 -3.22 -2.44; Pt -2.84 1.59 -2.44"}}, "clean_surface": {"work_function_eV": {"r²SCAN+rVV10": 5.83, "PBEsol": 5.81, "RPBE": 5.55}, "top_layer's_d_band_centre_from_the_Fermi_level_eV": {"r²SCAN+rVV10": {"Pt": -2.36}}}, "free_atom": {"moment_muB": {"r²SCAN+rVV10": 1.0, "PBEsol": 1.0, "RPBE": 1.0}}, "notes_on_the_results": {"doubts": ["For the lowest site, saddle of the hop, other site 1 and clean slab, the program warned in r²SCAN+rVV10 that it couldn't rule out a lower magnetic state."]}, "run_times": ["r²SCAN+rVV10 relaxation of a bulk metal in the DFT code (1 atoms): 10 s on 8 vCPUs (AMD EPYC).", "r²SCAN+rVV10 relaxation of a clean slab (64 atoms): 1,161 s on 16 vCPUs (AMD EPYC).", "search for sites and paths on the learned potential PET-MAD-S v1.6.0 (65 atoms): 150 s on 8 vCPUs (Intel Xeon).", "r²SCAN+rVV10 single points that steer the search in the DFT code, 2 runs (65 atoms): 16 to 23 s each on one H100.", "search for sites and paths on the learned potential PET-MAD-S v1.6.0, corrected to the DFT points so far, 2 runs (65 atoms): 166 to 264 s each on 8 vCPUs (AMD EPYC, Intel Xeon).", "r²SCAN+rVV10 points that settle a minimum, and its search for lower states, in the DFT code, 2 runs (65 atoms): 87 to 125 s each on one H100.", "r²SCAN+rVV10 points that settle a saddle, and its search for lower states, in the DFT code (65 atoms): 82 s on one H100.", "r²SCAN+rVV10 single point of a clean slab, with the search for lower states, in the DFT code (64 atoms): 1,027 s on 16 vCPUs (AMD EPYC).", "r²SCAN+rVV10 states of a free atom in the DFT code (1 atoms): 80 s on 8 vCPUs (Intel Xeon).", "r²SCAN+rVV10 single points for the adatom's vibrations in the DFT code, 2 runs (65 atoms): 28 to 30 s each on one H100.", "PBEsol relaxation of a bulk metal in the DFT code (1 atoms): 7 s on 8 vCPUs (AMD EPYC).", "PBEsol relaxation of a clean slab, 2 runs (64 atoms): 21 to 217 s each on 16 vCPUs (AMD EPYC).", "PBEsol single point of a clean slab, with the search for lower states, in the DFT code (64 atoms): 193 s on 16 vCPUs (AMD EPYC).", "PBEsol states of a free atom in the DFT code (1 atoms): 9 s on 8 vCPUs (AMD EPYC).", "PBEsol points that settle a minimum, and its search for lower states, in the DFT code, 2 runs (65 atoms): 27 to 28 s each on one H100.", "PBEsol points that settle a saddle, and its search for lower states, in the DFT code (65 atoms): 38 s on one H100.", "RPBE relaxation of a bulk metal in the DFT code (1 atoms): 8 s on 8 vCPUs (AMD EPYC).", "RPBE relaxation of a clean slab, 2 runs (64 atoms): 15 to 217 s each on 16 vCPUs (AMD EPYC).", "RPBE single point of a clean slab, with the search for lower states, in the DFT code (64 atoms): 237 s on 16 vCPUs (AMD EPYC).", "RPBE states of a free atom in the DFT code (1 atoms): 10 s on 8 vCPUs (AMD EPYC).", "RPBE points that settle a minimum, and its search for lower states, in the DFT code, 2 runs (65 atoms): 31 to 44 s each on one H100.", "RPBE points that settle a saddle, and its search for lower states, in the DFT code (65 atoms): 38 s on one H100."]}